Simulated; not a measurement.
{"formula": "CdCr2O4", "space_group": "Fd-3m", "property": "relaxed structure and ground state", "method": {"name": "r²SCAN+D3", "program": "dft", "in_general": "The crystal is relaxed with density functional theory in a plane-wave PAW code, using r²SCAN+D3, with spin. That is r²SCAN, a meta-GGA functional, with the D3(BJ) correction for dispersion forces. DFT starts from a learned potential's guess (PET-MAD or PET-OMat) where that lies near the starting structure, and from the starting structure too where the guess goes far. A few collinear magnetic orders are tried wherever a moment survives, and the relaxation keeps the starting symmetry unless such an order lowers it. All this is at 0 K, for perfectly ordered crystals, without zero-point energy, spin–orbit coupling or a Hubbard U. D3 adds an attraction between pairs of atoms, whose strength goes by their elements and their numbers of neighbours. It is used with Becke–Johnson damping and without its three-body term. D4 has one, but its pair terms differ too, since they depend on charges and have other fitted numbers. In the binding between layers, chains or molecules, that difference outweighed the triples in about half of 38 crystals that we compared. For some elements the pairs' strength can change abruptly with the number of neighbours, which put steps of up to 75 meV per atom in the energies of their measured crystals as we scaled the cells. Such steps turned up with Cr, Mn, Fe, Co, Ni, Ge, Mo, Tc, Ru, Pd, In, Sn, W, Re, Tl and Pb, though seldom with some of them."}, "notes": ["The dispersion term of r²SCAN+D3 can change abruptly with an atom's number of neighbours. As we scaled measured crystals' cells, this put steps of up to 53 meV per atom in the energies of some with Cr. We didn't check this crystal or its elements' references for such a step. One could make its cell and energy wrong."], "values": {"volume_Å3_per_atom": 11.29, "density_g_per_cm3": 5.89, "formation_energy_eV_per_atom": -2.146, "band_gap_eV": 2.3, "least_direct_gap_eV": 2.48, "magnetic_order": "antiferromagnetic", "net_spin_moment_μB_per_formula_unit": 0.0, "largest_atomic_spin_moment_μB": 2.43}, "structure": {"origin_choice": 2, "cell": {"a": 8.583}, "sites": [["Cd", "8a", 0.125, 0.125, 0.125], ["Cr", "16d", 0.5, 0.5, 0.5], ["O", "32e", 0.2684, 0.2684, 0.2684]], "relaxed_in": "r²SCAN+D3", "starting_structure": "a measured one from the Crystallography Open Database", "before_relaxation": {"space_group": "Fd-3m", "origin_choice": 2, "cell": {"a": 8.596}, "sites": [["Cd", "8a", 0.125, 0.125, 0.125], ["Cr", "16d", 0.5, 0.5, 0.5], ["O", "32e", 0.2646, 0.2646, 0.2646]]}}, "measured": ["Measured at an unlisted temperature: a = 8.596 Å (Raccah et al., Journal of Applied Physics, 1966; COD 9012052). The relaxed volume is 0.5% smaller. In the measured cell, the relaxed fractional coordinates put every atom within 0.06 Å of its measured place."], "notes_on_the_results": {"notes": ["Relaxed CdCr₂O₄: space group Fd-3m, 14 atoms in the primitive cell, 11.29 Å³ per atom, 5.89 g/cm³", "Neighbours: Cd has 4 O at 2.13 Å [CdO₄ tetrahedron]. Cr has 6 O at 2.00 Å [CrO₆ octahedron, angles 81 to 99°]. O has 3 Cr at 2.00 Å and 1 Cd at 2.13 Å. The shortest Cr–Cr distance is 3.03 Å, Cd–Cr 3.56 Å and Cd–Cd 3.72 Å.", "Formation energy: −2.146 eV per atom, from hcp Cd (space group P6_3/mmc), antiferromagnetic bcc Cr (space group Im-3m) and O₂ molecules.", "Magnetism: antiferromagnetic, with no net moment. Spins are opposed in 2/3 of the Cr–Cr pairs at 3.03 Å. The spins form (210) layers 1.0 Å apart, two up and two down. The moments within atomic spheres, whose radii are about 0.4 of each atom's shortest bond and so grow with it, are Cr ±2.43 μB.", "This is the lowest state found from six collinear starts. On the structure relaxed from parallel spins, rougher runs with fewer k-points give the states these energies in meV per Cr, by the share of Cr–Cr pairs that are opposed: this order (2/3 at 3.04 Å and 1/3 at 5.26 Å), −1.8; 1/3 at 3.04 Å and 2/3 at 5.26 Å, −1.2; parallel, 0; half at 3.04 Å and half at 5.26 Å, +0.6. With each relaxed and with the full k-points, this state lies 3.2 meV per Cr below parallel spins. The list leaves out further states, from +0.9 up.", "This order strains the crystal by up to 0.4% and shifts atoms by up to 0.01 Å, which is averaged out in the structure above.", "Band gap (r²SCAN+D3): 2.30 eV, indirect. The least direct gap is 2.48 eV. That is in the zone of the magnetic cell, which is twice as large as the crystal's primitive cell and folds its bands."]}, "run_times": {"this_calculation": ["r²SCAN+D3 single point, 8 runs: from 6 s (14 atoms, 4×4×4 k-mesh, light settings) to 65 s (28 atoms, 32 k-points, spin-polarised, light settings) on 4 vCPUs, summing to 3.8 min.", "r²SCAN+D3 single point (28 atoms, 108 k-points, spin-polarised): 39 s on 16 vCPUs (Intel Xeon).", "r²SCAN+D3 relaxation (14 atoms, 4×4×4 k-mesh, spin-polarised, 5 steps): 55 s on 4 vCPUs (Intel Xeon).", "r²SCAN+D3 relaxation, 2 runs (spin-polarised): 11 s (14 atoms, 4×4×4 k-mesh, 4 steps) and 1.7 min (28 atoms, 36 k-points, 6 steps) on 16 vCPUs (AMD EPYC).", "r²SCAN+D3 single point with band energies, 3 runs (28 atoms, 108 k-points, spin-polarised): from 29 s (bands at 12 k-points) to 68 s (bands at 64 k-points) on 16 vCPUs (AMD EPYC), summing to 2.4 min.", "s-dftd3, D3 dispersion energies at several volumes (14 atoms): 1 s on 4 vCPUs (AMD EPYC).", "Together these used 98 vCPU-minutes."]}}